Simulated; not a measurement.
{"subject": "Diffusion of In in place of Cu, with one Cu vacancy, along the Σ5 (310)[001] symmetric tilt boundary of CuAl2 (θ phase)", "series": ["Vacancies, alone or with a guest, diffusing along the Σ5 (310)[001] symmetric tilt boundary of CuAl2 (θ phase), in which the moving element changes", "Diffusion of In in place of Cu, with one Cu vacancy, along grain boundaries of CuAl2 (θ phase), in which the boundary changes"], "method": "Plane-wave PAW r²SCAN, at a cutoff of 450 eV, with no spin–orbit coupling, zero-point energy, tunnelling or entropy. The periodic cell has 168 sites and one defect, 9.6 Å from its images. Its size is fixed, as are the atoms at its second boundary, 13.4 Å away. The perfect crystal's cell has 96 sites, and meshes that are about as dense. A learned potential proposed the defect's forms and the hops between them, some of several atoms at once, within about 4.5 Å of the boundary. An optimiser of ours then relaxed on r²SCAN's forces the forms that might be lowest, and the forms and saddles of the lowest routes, aiming at 0.03 eV/Å, on 4 k-points and with a Gaussian smearing of 0.25 eV. Those runs had no spin. It passed by those of the host's hops that the potential, corrected by the case's DFT results, put about 0.3 eV or more under their route's top. Hops in which atoms pass from site to site in a ring round the cell, or that take an antisite about half its width from the rest of the defect, were left out. Each relaxed hop was traced from end to end, in steps that move no atom by more than about 1 Å, so a short one may have no points but its ends and its top. No frequencies were calculated. Each energy is a single point on 23 k-points, with a search for lower electronic states, extrapolated from a smearing of 0.15 eV. There the program solves a few k-points and interpolates to the rest, and the search's trials take a coarser mesh. The other methods are such single points on r²SCAN's deciding structures, on 23 k-points, scaled to their own volume of CuAl2: PBEsol (360 eV, lengths × 1.0011) and RPBE (360 eV, lengths × 1.0199). Lengths, charges and moments are r²SCAN's. A route is a chain of hops that carries In on without end, at least partly along the named direction, and its migration barrier is its highest point over that defect's lowest form. A guest and its vacancy or extra atom travel together, within about half the cell's width, so routes on which they part are left out. Of the host's atoms only Cu was sent from site to site, so forms and routes with antisites weren't sought, though any that turned up count. They could raise or lower the barrier. Each migration barrier counts from the lowest state in its own cell, so where the boundary binds the mover it can have a higher one than the crystal and still carry more.", "known_errors": "In random cases without a gap, a second search, twice as hard and on another potential, changed the easiest direction's value by 0.03 eV on average (2% of the mean value), and by over 0.1 eV in 4 of 32, and the other direction's by 0.02 eV on average (1% of the mean value), and by over 0.1 eV in 3 of 32. In tests, mostly of metals' grain boundaries, a new search in a cell of about twice the area changed the easiest direction's value by 0.15 eV on average (8% of the mean value), and by over 0.1 eV in 7 of 12, and the other direction's by 0.13 eV on average (6% of the mean value), and by over 0.1 eV in 3 of 11. One ordered boundary or interface at 0 K isn't a real one, which is more disordered and has many routes. ", "lab_check": "Too few measurements could be compared to pass or fail our migration barriers in conducting compounds. The mean error of r²SCAN was 1.56 eV for 3 loosely measured activation energies of guests in films of TiN (205% of their size, with all of ours too high). Such measurements disagree widely, and a film may have open gaps between its grains.", "clean_boundary": {"method": "r²SCAN", "crystal": "θ phase", "sigma": 5, "disorientation_deg": 36.87, "energy_J_m2": 0.273, "excess_volume_A": 0.07, "work_of_separation_J_m2": 2.49, "roomiest_hole_radius_A": 1.96, "roomiest_hole_radius_in_the_bulk_A": 1.85, "repeat_in_coincidence_cells": 1, "found_by": "A search of 829 trials on interatomic potentials, ranked by the learned PET-MAD, varied the grains' slide, the boundary's number of atoms and its repeat, at the crystal's composition. r²SCAN relaxed the lowest candidates, and this is the lowest of those that ended soundly, or the simplest that ties with it."}, "doubts": ["At the boundary a lone Cu vacancy's lowest route passes through antisites in r²SCAN. Those weren't sought systematically beside the guest, so the guest's barrier may be too high, and its values don't compare with that vacancy's.", "Some of these results are doubtful; see the notes after them."], "in_the_perfect_crystal": [{"defect": "In in place of Cu, with one Cu vacancy", "searched": {"PET-MAD": {"starts": 111, "forms": 51, "paths": 204}, "r²SCAN": {"forms": 16, "paths": 12, "further_tops_looked_at": 4}}, "forms": [{"form": "A", "In": {"neighbours_A": {"Cu": [2.55, 2.72], "Al": [2.82, 2.84, 2.85, 2.89, 3.02, 3.1, 3.12, 3.12, 3.17]}, "next_atom_beyond_those_A": 3.36, "Voronoi_volume_A3": 18.3, "from_the_nearest_Cu_site_A": 2.26, "Bader_charge_e": -0.24}, "antisites": ["Al on Cu, 4.9 Å from the empty site", "In on Al, 2.6 Å from the empty site"], "element_of_the_empty_site": "Cu", "emptiest_Cu_site_before_it_was_emptied": {"neighbours_A": {"Cu": [2.4, 2.4], "Al": [2.56, 2.56, 2.56, 2.56, 2.56, 2.56, 2.56, 2.56]}, "next_atom_beyond_those_A": 4.24, "Voronoi_volume_A3": 12.1}, "nearest_atom_to_that_site_now_A": 0.03, "In_to_that_A": 2.85, "host_atoms_well_off_their_sites": 1, "over_the_lowest_form_eV": {"r²SCAN": 0.0}}, {"form": "B", "In": {"neighbours_A": {"Cu": [2.54, 2.82], "Al": [2.73, 2.83, 2.91, 2.95, 2.99, 3.03, 3.09, 3.14, 3.17, 3.25]}, "next_atom_beyond_those_A": 3.38, "Voronoi_volume_A3": 18.2, "from_the_nearest_Cu_site_A": 2.33, "Bader_charge_e": -0.3}, "antisites": ["Al on Cu, 4.2 Å from the empty site", "In on Al, 2.6 Å from the empty site"], "element_of_the_empty_site": "Cu", "emptiest_Cu_site_before_it_was_emptied": {"neighbours_A": {"Cu": [2.4, 2.4], "Al": [2.56, 2.56, 2.56, 2.56, 2.56, 2.56, 2.56, 2.56]}, "next_atom_beyond_those_A": 4.24, "Voronoi_volume_A3": 12.1}, "nearest_atom_to_that_site_now_A": 0.04, "In_to_that_A": 2.69, "host_atoms_well_off_their_sites": 1, "over_the_lowest_form_eV": {"r²SCAN": 0.01}}, {"form": "C", "In": {"neighbours_A": {"Cu": [2.57, 2.67, 2.74], "Al": [2.83, 2.87, 2.96, 2.98, 3.07, 3.09, 3.14, 3.16, 3.17, 3.23, 3.34]}, "next_atom_beyond_those_A": 4.0, "Voronoi_volume_A3": 17.8, "from_the_nearest_Cu_site_A": 2.39, "Bader_charge_e": -0.16}, "antisites": ["Al on Cu, 6.5 Å from the empty site", "In on Al, 2.6 Å from the empty site"], "element_of_the_empty_site": "Cu", "emptiest_Cu_site_before_it_was_emptied": {"neighbours_A": {"Cu": [2.4, 2.4], "Al": [2.56, 2.56, 2.56, 2.56, 2.56, 2.56, 2.56, 2.56]}, "next_atom_beyond_those_A": 4.24, "Voronoi_volume_A3": 12.1}, "nearest_atom_to_that_site_now_A": 0.01, "In_to_that_A": 5.66, "host_atoms_well_off_their_sites": 1, "over_the_lowest_form_eV": {"r²SCAN": 0.07}}, {"form": "D", "In": {"neighbours_A": {"Cu": [2.57, 2.63, 2.69], "Al": [2.76, 2.87, 2.91, 3.0, 3.11, 3.12, 3.2]}, "next_atom_beyond_those_A": 3.25, "Voronoi_volume_A3": 18.6, "from_the_nearest_Cu_site_A": 2.36}, "antisites": ["Al on Cu, 2.6 Å from the empty site", "Al on Cu, 4.2 Å from the empty site", "In on Al, 2.9 Å from the empty site"], "element_of_the_empty_site": "Al", "emptiest_Cu_site_before_it_was_emptied": {"neighbours_A": {"Cu": [2.4, 2.4], "Al": [2.56, 2.56, 2.56, 2.56, 2.56, 2.56, 2.56, 2.56]}, "next_atom_beyond_those_A": 4.24, "Voronoi_volume_A3": 12.1}, "nearest_atom_to_that_site_now_A": 0.06, "In_to_that_A": 2.73, "host_atoms_well_off_their_sites": 2, "over_the_lowest_form_eV": {"r²SCAN": 0.76}}], "main_hops": [{"hop": 1, "between_forms": ["A", "B"], "atoms_that_move_A": [["Cu", 2.39]], "Cu_at_the_top": {"neighbours_A": {"Al": [2.31, 2.43, 2.45, 2.89, 2.92, 2.94, 2.95], "In": [2.51]}, "next_atom_beyond_those_A": 3.44, "Voronoi_volume_A3": 15.7}, "top_over_its_two_ends_eV": {"r²SCAN": [1.0, 0.99]}, "top_over_the_lowest_form_eV": {"r²SCAN": 1.0}}, {"hop": 2, "between_forms": ["B", "one that isn't listed"], "atoms_that_move_A": [["Al", 2.42], ["In", 2.33]], "In_at_the_top": {"neighbours_A": {"Cu": [2.44, 2.52], "Al": [2.71, 2.74, 2.75, 2.76, 2.78, 2.88, 2.91, 2.94]}, "next_atom_beyond_those_A": 3.88, "Voronoi_volume_A3": 15.8}, "top_over_the_lowest_form_eV": {"r²SCAN": 1.01}}, {"hop": 3, "between_forms": ["D", "D"], "atoms_that_move_A": [["In", 2.33]], "In_at_the_top": {"neighbours_A": {"Cu": [2.46, 2.46]}, "next_atom_beyond_those_A": 2.87, "Voronoi_volume_A3": 20.1, "Bader_charge_e": 0.07}, "top_over_its_two_ends_eV": {"r²SCAN": [0.34, 0.34]}, "top_over_the_lowest_form_eV": {"r²SCAN": 1.1}}], "lowest_route_in_any_direction": {"hops_in_a_repeat": 11, "repeat_A": 4.8, "highest_hop": 3, "migration_barrier_eV": {"r²SCAN": 1.1, "PBEsol": 1.23, "RPBE": 1.03}}}], "at_the_boundary": [{"defect": "In in place of Cu, with one Cu vacancy", "searched": {"PET-MAD": {"starts": 496, "forms": 316, "paths": 622}, "r²SCAN": {"forms": 42, "paths": 20, "further_tops_looked_at": 33}}, "forms": [{"form": "A", "In": {"height_A": 1.78, "neighbours_A": {"Al": [2.65, 2.7, 2.81, 2.86, 2.86, 2.88, 3.14, 3.16, 3.27, 3.31]}, "next_atom_beyond_those_A": 3.38, "Voronoi_volume_A3": 18.9, "from_the_nearest_Cu_site_A": 1.17}, "emptiest_Cu_site_before_it_was_emptied": {"height_A": 1.99, "neighbours_A": {"Cu": [2.35, 2.45], "Al": [2.38, 2.52, 2.53, 2.54, 2.54, 2.56, 2.67, 2.83]}, "next_atom_beyond_those_A": 3.97, "Voronoi_volume_A3": 12.3}, "nearest_atom_to_that_site_now_A": 1.23, "In_to_that_A": 1.23, "over_the_lowest_form_eV": {"r²SCAN": 0.0}}, {"form": "B", "In": {"height_A": 3.42, "neighbours_A": {"Cu": [2.53, 2.87], "Al": [2.73, 2.85, 2.86, 2.92, 2.95, 3.0, 3.1, 3.19]}, "next_atom_beyond_those_A": 3.3, "Voronoi_volume_A3": 18.5, "from_the_nearest_Cu_site_A": 2.21}, "antisites": ["Al on Cu, 4.2 Å from the empty site", "In on Al, 2.5 Å from the empty site"], "element_of_the_empty_site": "Cu", "emptiest_Cu_site_before_it_was_emptied": {"height_A": 3.79, "neighbours_A": {"Cu": [2.39, 2.41], "Al": [2.52, 2.55, 2.56, 2.56, 2.56, 2.57, 2.57, 2.58]}, "next_atom_beyond_those_A": 3.99, "Voronoi_volume_A3": 12.2}, "nearest_atom_to_that_site_now_A": 0.08, "In_to_that_A": 2.68, "host_atoms_well_off_their_sites": 1, "over_the_lowest_form_eV": {"r²SCAN": 0.45}}, {"form": "C", "In": {"height_A": 2.08, "neighbours_A": {"Cu": [2.59, 2.71], "Al": [2.74, 2.78, 2.8, 2.88, 3.08, 3.09, 3.1, 3.23]}, "next_atom_beyond_those_A": 3.37, "Voronoi_volume_A3": 18.5, "from_the_nearest_Cu_site_A": 2.15}, "antisites": ["Al on Cu, 4.9 Å from the empty site", "In on Al, 2.5 Å from the empty site"], "element_of_the_empty_site": "Cu", "emptiest_Cu_site_before_it_was_emptied": {"height_A": 3.79, "neighbours_A": {"Cu": [2.39, 2.41], "Al": [2.52, 2.55, 2.56, 2.56, 2.56, 2.57, 2.57, 2.58]}, "next_atom_beyond_those_A": 3.99, "Voronoi_volume_A3": 12.2}, "nearest_atom_to_that_site_now_A": 0.09, "In_to_that_A": 2.96, "host_atoms_well_off_their_sites": 1, "over_the_lowest_form_eV": {"r²SCAN": 0.48}}, {"form": "D", "In": {"height_A": 2.09, "neighbours_A": {"Cu": [2.56, 2.84], "Al": [2.72, 2.73, 2.81, 2.87, 3.01, 3.1, 3.2, 3.2, 3.25]}, "next_atom_beyond_those_A": 3.32, "Voronoi_volume_A3": 18.3, "from_the_nearest_Cu_site_A": 2.29}, "antisites": ["Al on Cu, 4.2 Å from the empty site", "In on Al, 2.5 Å from the empty site"], "element_of_the_empty_site": "Cu", "emptiest_Cu_site_before_it_was_emptied": {"height_A": 3.79, "neighbours_A": {"Cu": [2.39, 2.41], "Al": [2.52, 2.55, 2.56, 2.56, 2.56, 2.57, 2.57, 2.58]}, "next_atom_beyond_those_A": 3.99, "Voronoi_volume_A3": 12.2}, "nearest_atom_to_that_site_now_A": 0.04, "In_to_that_A": 2.71, "host_atoms_well_off_their_sites": 1, "over_the_lowest_form_eV": {"r²SCAN": 0.51}}, {"form": "E", "In": {"height_A": 3.74, "neighbours_A": {"Al": [2.66, 2.69, 2.69, 2.7, 2.88, 2.93, 2.94, 2.95], "Cu": [2.78]}, "next_atom_beyond_those_A": 3.74, "Voronoi_volume_A3": 18.0, "from_the_nearest_Cu_site_A": 0.52}, "emptiest_Cu_site_before_it_was_emptied": {"height_A": 3.79, "neighbours_A": {"Cu": [2.39, 2.41], "Al": [2.52, 2.55, 2.56, 2.56, 2.56, 2.57, 2.57, 2.58]}, "next_atom_beyond_those_A": 3.99, "Voronoi_volume_A3": 12.2}, "nearest_atom_to_that_site_now_A": 1.89, "In_to_that_A": 1.89, "over_the_lowest_form_eV": {"r²SCAN": 0.87}}, {"form": "F", "In": {"height_A": 1.7, "neighbours_A": {"Cu": [2.43, 2.56], "Al": [2.65, 2.79, 2.81, 2.82, 2.87, 2.89, 2.94, 3.06]}, "next_atom_beyond_those_A": 3.6, "Voronoi_volume_A3": 16.6, "from_the_nearest_Cu_site_A": 0.34, "Bader_charge_e": -0.63}, "emptiest_Cu_site_before_it_was_emptied": {"height_A": 3.79, "neighbours_A": {"Cu": [2.39, 2.41], "Al": [2.52, 2.55, 2.56, 2.56, 2.56, 2.57, 2.57, 2.58]}, "next_atom_beyond_those_A": 3.99, "Voronoi_volume_A3": 12.2}, "nearest_atom_to_that_site_now_A": 2.34, "In_to_that_A": 4.47, "over_the_lowest_form_eV": {"r²SCAN": 1.1}}, {"form": "G", "In": {"height_A": 3.56, "neighbours_A": {"Cu": [2.45, 2.46], "Al": [2.73, 2.75, 2.75, 2.82, 2.85, 2.87, 2.87, 2.88]}, "next_atom_beyond_those_A": 3.67, "Voronoi_volume_A3": 15.7, "from_the_nearest_Cu_site_A": 0.24}, "emptiest_Cu_site_before_it_was_emptied": {"height_A": 1.99, "neighbours_A": {"Cu": [2.35, 2.45], "Al": [2.38, 2.52, 2.53, 2.54, 2.54, 2.56, 2.67, 2.83]}, "next_atom_beyond_those_A": 3.97, "Voronoi_volume_A3": 12.3}, "nearest_atom_to_that_site_now_A": 2.02, "In_to_that_A": 4.72, "over_the_lowest_form_eV": {"r²SCAN": 1.14}}, {"form": "H", "In": {"height_A": 3.73, "neighbours_A": {"Al": [2.65, 2.71, 2.73, 2.74, 2.89, 2.91, 2.95, 2.98], "Cu": [2.71, 2.93]}, "next_atom_beyond_those_A": 3.69, "Voronoi_volume_A3": 17.7, "from_the_nearest_Cu_site_A": 0.46}, "emptiest_Cu_site_before_it_was_emptied": {"height_A": 1.99, "neighbours_A": {"Cu": [2.35, 2.45], "Al": [2.38, 2.52, 2.53, 2.54, 2.54, 2.56, 2.67, 2.83]}, "next_atom_beyond_those_A": 3.97, "Voronoi_volume_A3": 12.3}, "nearest_atom_to_that_site_now_A": 1.97, "In_to_that_A": 4.24, "host_atoms_well_off_their_sites": 1, "over_the_lowest_form_eV": {"r²SCAN": 1.53}}, {"form": "I", "In": {"height_A": 3.69, "neighbours_A": {"Al": [2.65, 2.7, 2.74, 2.79, 2.86, 2.96, 3.01, 3.08], "Cu": [2.71, 2.75]}, "next_atom_beyond_those_A": 3.68, "Voronoi_volume_A3": 17.8, "from_the_nearest_Cu_site_A": 0.43}, "emptiest_Cu_site_before_it_was_emptied": {"height_A": 0.0, "neighbours_A": {"Cu": [2.39, 2.41], "Al": [2.53, 2.53, 2.54, 2.57, 2.57, 2.6, 2.6, 2.63]}, "next_atom_beyond_those_A": 4.19, "Voronoi_volume_A3": 12.3}, "nearest_atom_to_that_site_now_A": 2.11, "In_to_that_A": 4.19, "host_atoms_well_off_their_sites": 3, "over_the_lowest_form_eV": {"r²SCAN": 1.96}}], "main_hops": [{"hop": 1, "between_forms": ["F", "B"], "atoms_that_move_A": [["Al", 2.5], ["In", 2.44], ["Al", 0.94]], "In_at_the_top": {"height_A": 2.09, "neighbours_A": {"Cu": [2.4, 2.64], "Al": [2.65, 2.71, 2.73, 2.78, 2.82, 3.02, 3.03, 3.12]}, "next_atom_beyond_those_A": 3.64, "Voronoi_volume_A3": 16.8}, "top_over_its_two_ends_eV": {"r²SCAN": [0.42, 1.07]}, "top_over_the_lowest_form_eV": {"r²SCAN": 1.52}}, {"hop": 2, "between_forms": ["C", "D"], "atoms_that_move_A": [["Cu", 2.53]], "Cu_at_the_top": {"height_A": 2.44, "neighbours_A": {"Al": [2.29, 2.3, 2.36, 2.64, 2.71], "In": [2.51]}, "next_atom_beyond_those_A": 3.24, "Voronoi_volume_A3": 15.1}, "top_over_its_two_ends_eV": {"r²SCAN": [1.23, 1.2]}, "top_over_the_lowest_form_eV": {"r²SCAN": 1.71}}, {"hop": 3, "between_forms": ["H", "G"], "atoms_that_move_A": [["Cu", 2.81], ["In", 1.93], ["Al", 0.97]], "In_at_the_top": {"height_A": 3.72, "neighbours_A": {"Al": [2.7, 2.72, 2.74, 2.77, 2.9, 2.95, 2.96, 3.0], "Cu": [2.74, 2.8]}, "next_atom_beyond_those_A": 3.7, "Voronoi_volume_A3": 17.4}, "top_over_its_two_ends_eV": {"r²SCAN": [0.9, 1.28]}, "top_over_the_lowest_form_eV": {"r²SCAN": 2.42}}, {"hop": 4, "between_forms": ["one that isn't listed", "one that isn't listed"], "atoms_that_move_A": [["Cu", 2.6], ["Al", 1.48], ["Al", 1.01]], "Cu_at_the_top": {"height_A": 2.43, "neighbours_A": {"Al": [2.37, 2.42, 2.55, 2.59], "Cu": [2.46]}, "next_atom_beyond_those_A": 2.87, "Voronoi_volume_A3": 16.1}, "top_over_the_lowest_form_eV": {"r²SCAN": 2.44}}, {"hop": 5, "between_forms": ["I", "E"], "atoms_that_move_A": [["Cu", 2.3], ["Al", 1.72], ["Al", 1.16]], "Cu_at_the_top": {"height_A": 0.75, "neighbours_A": {"Cu": [2.35], "Al": [2.42, 2.44, 2.53, 2.57, 2.58]}, "next_atom_beyond_those_A": 3.04, "Voronoi_volume_A3": 15.5}, "top_over_its_two_ends_eV": {"r²SCAN": [0.6, 1.69]}, "top_over_the_lowest_form_eV": {"r²SCAN": 2.56}}], "lowest_route_along_[001]": {"hops_in_a_repeat": 9, "repeat_A": {"[001]": 4.8, "[1-30]": 0.0}, "highest_hop": 2, "migration_barrier_eV": {"r²SCAN": 1.71, "PBEsol": 1.69, "RPBE": 1.4}}, "lowest_route_along_[1-30]": {"hops_in_a_repeat": 33, "repeat_A": {"[001]": 2.4, "[1-30]": 9.49}, "highest_hop": 5, "migration_barrier_eV": {"r²SCAN": 2.56, "PBEsol": 2.54, "RPBE": 2.17}}}], "result": {"in the perfect crystal": {"migration_barrier_eV": {"r²SCAN": 1.1, "PBEsol": 1.23, "RPBE": 1.03}}, "along [001]": {"migration_barrier_eV": {"r²SCAN": 1.71, "PBEsol": 1.69, "RPBE": 1.4}}, "along [1-30]": {"migration_barrier_eV": {"r²SCAN": 2.56, "PBEsol": 2.54, "RPBE": 2.17}}, "easiest_top_over_the_lowest_state_in_the_perfect_crystal_eV": {"r²SCAN": 1.03, "PBEsol": 0.95, "RPBE": 0.81}, "easiest_direction_less_the_perfect_crystal_eV": {"r²SCAN": 0.61, "PBEsol": 0.46, "RPBE": 0.37}, "with_the_segregation_energy_counted": {"about": "That difference plus the segregation energy is the change in the activation energy of the flux that this defect carries, while it's dilute and in equilibrium with the perfect crystal. A strongly bound one soon fills its sites, and then gains less. Another defect may carry more.", "easiest_direction_less_the_perfect_crystal_eV": {"r²SCAN": -0.07, "PBEsol": -0.27, "RPBE": -0.22}, "agreement": "The methods agree on the sign. In r²SCAN, PBEsol and RPBE that flux has a lower activation energy along the boundary. They span 0.20 eV, or 74% of the largest."}, "log10_rates": {"about": "The common logarithm of (kT/h) exp(−E/kT), per second, with that migration barrier as E. The prefactor is assumed, and entropies and correlation are left out, so it may be off by a few powers of ten. It's for a defect that is already there.", "at_100_C": {"easiest direction": {"r²SCAN": -10.2, "PBEsol": -9.9, "RPBE": -6.0, "spread": 4.2}, "perfect crystal": {"r²SCAN": -2.0, "PBEsol": -3.7, "RPBE": -1.0, "spread": 2.7}}, "at_400_C": {"easiest direction": {"r²SCAN": 0.3, "PBEsol": 0.5, "RPBE": 2.7, "spread": 2.4}, "perfect crystal": {"r²SCAN": 4.9, "PBEsol": 3.9, "RPBE": 5.4, "spread": 1.5}}}}, "structures": {"of": "In in place of Cu, with one Cu vacancy, at the boundary, relaxed in r²SCAN", "cell_A": [[9.5995, 0.0, 0.0], [-2.3999, 9.4891, 0.0], [0.0, 0.0, 26.7024]], "boundary_at_z_A": 13.35, "symbols": "Al Al Al Al Al Al Al Al Al Al Al Al Al Al Al Al Cu Cu Cu Cu Cu Cu Cu Cu Cu Cu Cu Cu Al Al Al Al Al Al Al Al Al Al Al Al Al Al Al Al Al Al Al Al Al Al Al Al Al Al Al Al Al Al Al Al Al Al Al Al Al Al Al Al Al Al Al Al Al Al Al Al Al Al Al Al Al Al Al Al Al Al Al Al Al Al Al Al Al Al Al Al Al Al Al Al Al Al Al Al Al Al Al Al Al Al Al Al Al Al Al Al Al Al Al Al Al Al Al Al Cu Cu Cu Cu Cu Cu Cu Cu Cu Cu Cu Cu Cu Cu Cu Cu Cu Cu Cu Cu Cu Cu Cu Cu Cu Cu Cu Cu Cu Cu Cu Cu Cu Cu Cu Cu Cu Cu Cu Cu Cu Cu In", "lowest_form_A": [[4.8, 6.38, 0.0], [4.8, 3.39, 0.0], [2.4, 5.23, 0.0], [2.4, 8.3, 0.0], [4.8, 8.8, 1.51], [2.4, 2.55, 1.64], [2.4, 2.55, 25.06], [4.8, 8.8, 25.19], [9.6, 6.38, 0.0], [9.6, 3.39, 0.0], [7.2, 5.23, 0.0], [7.2, 8.3, 0.0], [9.6, 8.8, 1.51], [7.2, 2.55, 1.64], [7.2, 2.55, 25.06], [9.6, 8.8, 25.19], [1.2, 1.06, 0.0], [3.6, 1.06, 0.0], [5.97, 4.74, 1.99], [3.63, 4.74, 1.99], [3.63, 4.74, 24.72], [5.97, 4.74, 24.72], [6.0, 1.06, 0.0], [8.4, 1.06, 0.0], [10.77, 4.74, 1.99], [8.43, 4.74, 1.99], [8.43, 4.74, 24.72], [10.77, 4.74, 24.72], [4.8, 0.73, 2.24], [2.4, 6.95, 2.27], [4.8, 3.12, 3.52], [4.8, 6.3, 3.61], [2.4, 1.31, 4.08], [2.4, 4.49, 4.21], [2.39, 6.94, 5.35], [4.8, 0.59, 5.45], [4.81, 5.07, 5.99], [4.8, 8.29, 6.04], [2.39, 1.16, 7.26], [2.39, 4.47, 7.27], [2.39, 8.89, 7.87], [4.8, 2.55, 7.99], [4.75, 5.02, 9.18], [4.79, 8.16, 9.28], [2.38, 3.02, 9.44], [2.38, 6.58, 9.71], [4.74, 2.59, 11.03], [2.4, 8.8, 11.16], [4.75, 6.91, 11.75], [2.38, 0.71, 11.84], [2.39, 2.97, 13.94], [2.39, 6.33, 13.78], [4.64, 4.35, 13.29], [4.74, 1.25, 13.35], [2.37, 0.52, 14.96], [4.86, 6.98, 15.01], [2.41, 8.78, 15.62], [4.79, 2.56, 15.64], [2.38, 6.4, 16.9], [2.38, 3.18, 17.0], [4.78, 8.2, 17.45], [4.8, 5.0, 17.58], [4.79, 2.56, 18.74], [2.39, 8.89, 18.83], [2.39, 4.42, 19.37], [2.39, 1.2, 19.42], [4.79, 8.29, 20.66], [4.79, 5.08, 20.71], [4.8, 0.6, 21.25], [2.39, 6.94, 21.34], [2.4, 4.5, 22.49], [2.4, 1.31, 22.63], [4.8, 6.3, 23.09], [4.8, 3.12, 23.19], [2.4, 6.95, 24.43], [4.8, 0.73, 24.46], [9.6, 0.73, 2.24], [7.2, 6.95, 2.27], [9.59, 3.12, 3.52], [9.6, 6.3, 3.61], [7.2, 1.31, 4.08], [7.2, 4.49, 4.21], [7.19, 6.93, 5.37], [9.59, 0.6, 5.45], [9.57, 5.07, 5.99], [9.58, 8.27, 6.03], [7.2, 1.18, 7.31], [7.19, 4.39, 7.39], [7.18, 8.87, 7.87], [9.58, 2.55, 7.98], [9.61, 5.01, 9.18], [9.56, 8.13, 9.29], [7.18, 3.2, 9.77], [7.18, 6.34, 9.84], [9.63, 2.59, 11.02], [7.17, 8.72, 11.1], [9.63, 6.89, 11.74], [7.19, 0.77, 11.86], [7.16, 3.22, 13.33], [7.17, 6.13, 13.32], [9.71, 4.28, 13.29], [9.62, 1.23, 13.33], [7.19, 0.75, 14.86], [9.51, 6.96, 15.02], [7.15, 8.78, 15.61], [9.57, 2.54, 15.63], [7.18, 6.37, 16.87], [7.18, 3.21, 16.97], [9.58, 8.18, 17.45], [9.56, 5.0, 17.58], [9.59, 2.56, 18.74], [7.18, 8.89, 18.83], [7.19, 4.42, 19.36], [7.19, 1.2, 19.41], [9.59, 8.29, 20.66], [9.59, 5.08, 20.71], [9.6, 0.6, 21.24], [7.19, 6.94, 21.33], [7.2, 4.5, 22.49], [7.2, 1.31, 22.63], [9.6, 6.3, 23.09], [9.6, 3.12, 23.19], [7.2, 6.95, 24.43], [9.6, 0.73, 24.46], [6.0, 8.56, 3.78], [3.6, 8.56, 3.78], [1.19, 2.83, 5.73], [3.6, 2.82, 5.74], [3.6, 6.66, 7.58], [5.99, 6.65, 7.61], [3.59, 0.86, 9.56], [1.18, 0.86, 9.55], [5.98, 8.49, 13.35], [3.6, 8.51, 13.37], [1.18, 4.76, 15.4], [3.58, 4.78, 15.41], [1.18, 0.92, 17.17], [3.58, 0.93, 17.18], [5.98, 6.66, 19.09], [3.59, 6.66, 19.11], [3.6, 2.83, 20.98], [1.2, 2.84, 20.98], [3.6, 8.57, 22.92], [6.0, 8.56, 22.92], [10.79, 8.56, 3.78], [8.4, 8.56, 3.78], [6.0, 2.82, 5.75], [8.39, 2.82, 5.75], [8.38, 6.64, 7.6], [10.77, 6.66, 7.57], [8.38, 0.91, 9.57], [6.0, 0.92, 9.57], [8.39, 4.75, 11.38], [5.97, 4.75, 11.38], [10.77, 8.47, 13.36], [8.36, 8.44, 13.34], [6.01, 4.75, 15.29], [8.35, 4.73, 15.28], [5.99, 0.94, 17.15], [8.37, 0.94, 17.15], [10.78, 6.66, 19.11], [8.38, 6.66, 19.1], [8.39, 2.83, 20.97], [6.0, 2.84, 20.97], [8.4, 8.56, 22.92], [10.8, 8.56, 22.92], [2.37, 4.61, 11.57]], "top_of_the_easiest_route_A": [[4.8, 6.38, 0.0], [4.8, 3.39, 0.0], [2.4, 5.23, 0.0], [2.4, 8.3, 0.0], [4.8, 8.8, 1.51], [2.4, 2.55, 1.64], [2.4, 2.55, 25.06], [4.8, 8.8, 25.19], [9.6, 6.38, 0.0], [9.6, 3.39, 0.0], [7.2, 5.23, 0.0], [7.2, 8.3, 0.0], [9.6, 8.8, 1.51], [7.2, 2.55, 1.64], [7.2, 2.55, 25.06], [9.6, 8.8, 25.19], [1.2, 1.06, 0.0], [3.6, 1.06, 0.0], [5.97, 4.74, 1.99], [3.63, 4.74, 1.99], [3.63, 4.74, 24.72], [5.97, 4.74, 24.72], [6.0, 1.06, 0.0], [8.4, 1.06, 0.0], [10.77, 4.74, 1.99], [8.43, 4.74, 1.99], [8.43, 4.74, 24.72], [10.77, 4.74, 24.72], [4.8, 0.71, 2.23], [2.39, 6.94, 2.26], [4.79, 3.1, 3.48], [4.8, 6.32, 3.57], [2.37, 1.29, 4.05], [2.39, 4.48, 4.2], [2.37, 6.92, 5.35], [4.78, 0.58, 5.43], [4.79, 5.06, 5.89], [4.8, 8.27, 6.01], [2.31, 1.15, 7.31], [2.37, 4.38, 7.31], [2.31, 8.8, 7.81], [4.73, 2.33, 7.8], [4.8, 4.8, 8.64], [4.82, 8.02, 9.22], [2.35, 3.18, 9.7], [2.57, 6.17, 9.85], [5.98, 0.87, 9.63], [2.3, 8.55, 11.19], [4.8, 7.22, 11.83], [2.37, 0.66, 11.88], [2.47, 3.12, 13.6], [2.31, 6.14, 13.44], [4.79, 4.73, 13.24], [4.76, 1.12, 13.51], [2.38, 0.66, 14.95], [4.79, 7.0, 15.08], [2.37, 8.74, 15.7], [4.78, 2.59, 15.65], [2.39, 6.36, 16.92], [2.39, 3.2, 16.98], [4.78, 8.21, 17.51], [4.78, 5.01, 17.57], [4.79, 2.58, 18.75], [2.38, 8.9, 18.86], [2.39, 4.42, 19.38], [2.39, 1.21, 19.44], [4.79, 8.29, 20.67], [4.79, 5.08, 20.72], [4.8, 0.61, 21.26], [2.39, 6.94, 21.35], [2.4, 4.5, 22.5], [2.4, 1.31, 22.63], [4.8, 6.31, 23.1], [4.8, 3.12, 23.19], [2.4, 6.95, 24.43], [4.8, 0.73, 24.46], [9.6, 0.73, 2.24], [7.21, 6.95, 2.26], [9.59, 3.11, 3.52], [9.6, 6.29, 3.62], [7.22, 1.29, 4.07], [7.2, 4.48, 4.2], [7.21, 6.92, 5.36], [9.59, 0.57, 5.47], [9.59, 5.08, 6.01], [9.58, 8.25, 6.06], [7.24, 1.16, 7.24], [7.21, 4.4, 7.31], [7.19, 8.86, 7.91], [9.57, 2.59, 8.04], [9.58, 5.01, 9.3], [9.56, 8.09, 9.36], [7.18, 3.31, 9.76], [7.0, 6.21, 9.88], [9.56, 2.58, 11.08], [7.17, 8.68, 11.13], [9.57, 6.84, 11.78], [7.24, 0.77, 12.03], [7.11, 3.17, 13.6], [7.25, 6.16, 13.46], [9.6, 4.2, 13.37], [9.65, 1.24, 13.38], [7.18, 0.72, 14.95], [9.58, 6.95, 15.07], [7.19, 8.79, 15.66], [9.58, 2.56, 15.67], [7.18, 6.39, 16.9], [7.17, 3.21, 16.99], [9.59, 8.2, 17.48], [9.58, 5.0, 17.62], [9.59, 2.57, 18.77], [7.18, 8.9, 18.85], [7.19, 4.42, 19.38], [7.18, 1.21, 19.44], [9.59, 8.3, 20.67], [9.59, 5.08, 20.72], [9.6, 0.61, 21.26], [7.19, 6.94, 21.35], [7.2, 4.5, 22.5], [7.2, 1.31, 22.63], [9.6, 6.31, 23.1], [9.6, 3.12, 23.2], [7.2, 6.95, 24.43], [9.6, 0.73, 24.46], [6.0, 8.56, 3.77], [3.6, 8.56, 3.77], [1.18, 2.82, 5.75], [3.57, 2.79, 5.67], [3.57, 6.65, 7.52], [6.01, 6.65, 7.52], [3.58, 0.84, 9.58], [1.16, 0.87, 9.61], [1.39, 4.69, 11.47], [6.02, 8.52, 13.46], [3.57, 8.48, 13.46], [1.19, 4.76, 15.41], [3.56, 4.77, 15.31], [1.19, 0.95, 17.19], [3.58, 0.94, 17.2], [5.98, 6.66, 19.11], [3.59, 6.66, 19.12], [3.6, 2.84, 20.98], [1.2, 2.84, 20.99], [3.6, 8.57, 22.92], [6.0, 8.57, 22.93], [10.79, 8.55, 3.79], [8.4, 8.55, 3.79], [6.0, 2.8, 5.68], [8.4, 2.83, 5.75], [8.38, 6.62, 7.66], [10.77, 6.6, 7.67], [8.34, 0.89, 9.6], [8.2, 4.73, 11.49], [4.75, 5.11, 10.91], [10.76, 8.42, 13.42], [8.38, 8.45, 13.4], [6.01, 4.78, 15.33], [8.37, 4.77, 15.4], [5.98, 0.95, 17.19], [8.38, 0.95, 17.19], [10.78, 6.66, 19.12], [8.38, 6.67, 19.12], [8.39, 2.84, 20.99], [6.0, 2.84, 20.98], [8.4, 8.57, 22.93], [10.8, 8.57, 22.93], [4.68, 2.63, 11.32]]}, "notes_on_the_results": {"doubts": ["For In in place of Cu, with one Cu vacancy, at the boundary: its route along [001] passes a form with an atom on another element's site, and such routes weren't sought systematically.", "For In in place of Cu, with one Cu vacancy, at the boundary: its route along [1-30] passes a form with an atom on another element's site, and such routes weren't sought systematically.", "For In in place of Cu, with one Cu vacancy, in the perfect crystal: its lowest form has an atom on another element's site, and might come apart. Such forms weren't sought systematically, so other cells may have one that was missed. In r²SCAN, at the relaxations' settings, it lies 0.76 eV under the lowest relaxed form with none, from which its barriers would be that much lower.", "For In in place of Cu, with one Cu vacancy, in the perfect crystal: its route in any direction passes a form with an atom on another element's site, and such routes weren't sought systematically."]}, "run_times": ["search for forms and paths on the learned potential PET-MAD, 2 runs (95 to 167 atoms): 21 to 6,560 s each on 16 vCPUs (Intel Xeon).", "r²SCAN relaxations of forms, paths and saddles in the DFT code, 29 runs (95 to 167 atoms): 10 to 119 s each on one H100.", "force constants on the learned potential PET-MAD, from which DFT's optimiser starts, 23 runs (95 to 167 atoms): 25 to 322 s each on 8 vCPUs (AMD EPYC, Intel Xeon).", "search for forms and paths on the learned potential PET-MAD, 20 runs (95 to 167 atoms): 2 to 2,914 s each on 8 vCPUs (AMD EPYC, Intel Xeon).", "r²SCAN single point, with a search for lower electronic states, in the DFT code, 15 runs (167 to 168 atoms): 29 to 52 s each on one H100.", "PBEsol stresses of the perfect crystal, for its lattice, in the DFT code (6 atoms): 51 s on 16 vCPUs (AMD EPYC).", "PBEsol single point, with a search for lower electronic states, in the DFT code, 4 runs (167 to 168 atoms): 17 to 21 s each on one H100.", "RPBE stresses of the perfect crystal, for its lattice, in the DFT code (6 atoms): 49 s on 16 vCPUs (AMD EPYC).", "RPBE single point, with a search for lower electronic states, in the DFT code, 4 runs (167 to 168 atoms): 19 to 21 s each on one H100.", "r²SCAN relaxations of forms, paths and saddles in the DFT code, 14 runs (95 atoms): 92 to 490 s each on 8 vCPUs (AMD EPYC 9755).", "r²SCAN single point, with a search for lower electronic states, in the DFT code, 8 runs (95 to 96 atoms): 247 to 471 s each on 8 vCPUs (AMD EPYC, AMD EPYC 9755).", "PBEsol single point, with a search for lower electronic states, in the DFT code, 4 runs (95 to 96 atoms): 120 to 205 s each on 8 vCPUs (AMD EPYC, AMD EPYC 9755).", "RPBE single point, with a search for lower electronic states, in the DFT code, 4 runs (95 to 96 atoms): 129 to 203 s each on 8 vCPUs (AMD EPYC, AMD EPYC 9755)."]}